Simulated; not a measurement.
{"formula": "Ca5CdPb3", "space_group": "P6_3/mcm", "property": "electric field gradients and quadrupole couplings", "method": {"name": "r²SCAN", "program": "dft", "known_error": "In our tests on 74 crystals, 83 quadrupole couplings of various elements lay typically 10% from the measured ones, and within 25% four times in five, though small ones can be far off."}, "notes": ["The gradients are for atoms at rest. Vzz is the tensor's principal value of largest size. A coupling is the size of eQVzz/h, for the isotope's tabulated quadrupole moment Q (Stone, IAEA, INDC(NDS)-0833, 2021). A site's number counts its element's sites in the structure's order.", "Spin–orbit coupling is left out, which can move the gradients at and beside Pb. In our tests it moved some heavy elements' by next to nothing, and Bi's in Bi₂Se₃ by over half.", "We haven't compared a gradient at Pb with measurement, so the known error doesn't cover it."], "caution": "Some of these results are doubtful; see the notes after them.", "structure": {"cell": {"a": 9.53, "c": 6.914}, "sites": [["Ca", "4d", "1/3", "2/3", 0], ["Ca", "6g", 0.2844, 0, 0.25], ["Cd", "2b", 0, 0, 0], ["Pb", "6g", 0.6231, 0, 0.25]], "relaxed_in": "r²SCAN", "starting_structure": "a calculated one from the Materials Cloud three-dimensional crystals database, as copied in the data set Massive Atomic Diversity"}, "values": {"sites": {"Ca1": {"Vzz_1e21_V_per_m2": 0.58, "asymmetry": 0.0, "Vzz_axis": "along c (towards a neighbouring Ca)", "isotope": "43Ca", "quadrupole_coupling_size_MHz": 0.57, "highest_NQR_line_MHz": 0.122}, "Ca2": {"Vzz_1e21_V_per_m2": 0.92, "asymmetry": 0.89, "Vzz_axis": "along c", "isotope": "43Ca", "quadrupole_coupling_size_MHz": 0.911, "highest_NQR_line_MHz": 0.179}, "Cd": {"Vzz_1e21_V_per_m2": -2.19, "asymmetry": 0.0}, "Pb": {"Vzz_1e21_V_per_m2": -37.9, "asymmetry": 0.48}}}, "ground_state": {"method": "r²SCAN", "program": "dft", "energy_above_hull_meV_per_atom": 38, "magnetic_order": "none"}, "notes_on_the_results": {"notes": ["At Cd and Pb, a coarser mesh of k-points may change the gradient by up to a quarter, or by 0.04 × 10²¹ V/m² where it is small.", "Where the asymmetry is near 1, Vzz's sign and axis say little."]}, "run_times": {"this_property": ["r²SCAN single point with electric field gradients (18 atoms, 441 k-points): 19 s on 16 vCPUs (AMD EPYC).", "r²SCAN single point with electric field gradients (18 atoms, 189 k-points): 31 s on 4 vCPUs (AMD EPYC).", "Together these used 7.1 vCPU-minutes."]}}